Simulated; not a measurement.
{"formula": "K2NaPO4", "space_group": "I-4", "property": "electric field gradients and quadrupole couplings", "method": {"name": "r²SCAN", "program": "dft", "known_error": "In our tests on 74 crystals, 83 quadrupole couplings of various elements lay typically 10% from the measured ones, and within 25% four times in five, though small ones can be far off."}, "notes": ["The gradients are for atoms at rest. Vzz is the tensor's principal value of largest size. A coupling is the size of eQVzz/h, for the isotope's tabulated quadrupole moment Q (Stone, IAEA, INDC(NDS)-0833, 2021). A site's number counts its element's sites in the structure's order.", "The remaining notes are on the crystal's structure and ground state.", "The gap in r²SCAN is typically 20 to 30% too narrow, by our tests."], "structure": {"cell": {"a": 5.919, "c": 7.05}, "sites": [["K", "2a", 0, 0, 0], ["K", "2c", 0, 0.5, 0.25], ["Na", "2b", 0, 0, 0.5], ["P", "2d", 0, 0.5, 0.75], ["O", "8g", 0.1238, 0.3232, 0.6252]], "relaxed_in": "r²SCAN", "starting_structure": "a calculated one from the Alexandria database"}, "values": {"sites": {"K1": {"Vzz_1e21_V_per_m2": 4.22, "asymmetry": 0.0, "isotope": "39K", "quadrupole_coupling_size_MHz": 6.15, "highest_NQR_line_MHz": 3.07}, "K2": {"Vzz_1e21_V_per_m2": -2.52, "asymmetry": 0.0, "isotope": "39K", "quadrupole_coupling_size_MHz": 3.67, "highest_NQR_line_MHz": 1.84}, "Na": {"Vzz_1e21_V_per_m2": 2.11, "asymmetry": 0.0, "Vzz_axis": "along c", "isotope": "23Na", "quadrupole_coupling_size_MHz": 5.3, "highest_NQR_line_MHz": 2.65}, "P": {"Vzz_1e21_V_per_m2": 0.37, "asymmetry": 0.0}, "O": {"Vzz_1e21_V_per_m2": 8.15, "asymmetry": 0.23, "isotope": "17O", "quadrupole_coupling_size_MHz": 5.04, "highest_NQR_line_MHz": 1.5}}}, "ground_state": {"method": "r²SCAN", "program": "dft", "energy_above_hull_meV_per_atom": 31, "magnetic_order": "none"}, "run_times": {"this_property": ["r²SCAN single point with electric field gradients (8 atoms, 7×7×7 k-mesh): 14 s on 4 vCPUs (Intel Xeon)."]}}